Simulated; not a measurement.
{"formula": "ZnGa2O4", "space_group": "Imma", "property": "point defect", "of": {"defect": "Ce on Zn's site"}, "method": {"name": "HSE06 supercell at one k-point, with the atoms held where r²SCAN left them after a search in PBEsol, and corrected for its size", "program": "VASP 6.6.1, with our DFT code for the band gap and the permittivities, and pydefect 0.10.1 for the correction", "known_error": "Levels of a 4f shell weren't checked against measurement, but in r²SCAN Eu's lay 1.1 and 2.9 eV nearer the valence band, in two crystals, than an empirical model of spectra puts them."}, "notes": ["Charges from +2 to 0 were calculated, in a supercell of 84 atoms whose images lie 10.2 Å apart. There, at one mean-value k-point, away from Γ, VASP relaxed ten defect structures with PBEsol, and then, with r²SCAN, the best at each charge that the defect held. A relaxation stops, often at its first step in the second functional, once it is predicted to gain under 4 meV more in the first or 8 meV in the second, and that gain is counted. One that runs out of steps may have up to 50 meV left. The size correction (after Kumagai and Oba) uses a static permittivity of 10.8 to 11.9 by axis.", "Where Ce has a partly filled d or f shell, its levels are less sure, since its structures and spins come from semilocal functionals, and a hybrid too can misplace such a shell. Spin–orbit coupling is left out, though it is strong in the f shell of Ce.", "Only the nearest neighbours are listed, so longer bonds may be left out.", "The remaining notes are on the crystal's structure and ground state.", "The gap of an oxide of Zn, Cd, In or tetravalent Sn in r²SCAN is often half the real one."], "caution": "Some of these results are doubtful; see the notes after them.", "values": {"host_band_gap_eV": 3.36, "stable_charges": [2, 1, 0], "further_charges_may_be_stable": true, "transition_levels": [{"charges": "+2/+1", "above_valence_band_eV": 2.27, "below_conduction_band_eV": 1.09}, {"charges": "+1/0", "above_valence_band_eV": null, "below_conduction_band_eV": null}]}, "structure": {"cell": {"a": 5.811, "b": 5.934, "c": 8.328}, "sites": [["Zn", "4c", 0.25, 0.25, 0.25], ["Ga", "4a", 0, 0, 0], ["Ga", "4e", 0, 0.25, 0.6347], ["O", "8h", 0, 0.005, 0.2354], ["O", "8i", 0.2352, 0.25, 0.9979]], "relaxed_in": "r²SCAN", "starting_structure": "a guess, made by putting other elements into another crystal's structure, and relaxing or resizing it with learned potentials"}, "ground_state": {"method": "r²SCAN", "program": "our DFT code", "energy_above_hull_meV_per_atom": 57, "magnetic_order": "none"}, "notes_on_the_results": {"notes": ["VASP then ran HSE06 on two of the defect's structures and on the perfect cell, with the atoms held. Those are the states that were stable in r²SCAN or might become so, with any other spin that lay lowest in PBEsol but that neither of the two could hold, and the hybrid hasn't tested any other charge. The valence-band top is the perfect cell's highest level, moved by r²SCAN's step from its k-point to the true top, and the gap of 3.4 eV is HSE06's by our DFT code.", "As the Fermi level rises through the gap, the defect's charge goes from +2 to +1, then 0. (+2/+1) lies 2.27 eV above the valence-band top and 1.09 eV below the conduction-band bottom. (+1/0) isn't settled: at a charge of 0, a further electron may well be held like the one before it, but this method can't show by how much. It isn't known whether the defect can turn negative.", "Counting from the valence-band top, the study from r²SCAN's energies, in the same gap, has (+2/+1) at 1.40 eV; (+1/0) not settled. That study's energy at a charge of +1 isn't plain r²SCAN's, whose self-interaction tends to spread a carrier. The trapped electron's energy is taken from its orbital, as calculated in the same structure without that carrier. Not all of that study's levels are settled.", "At a charge of +2, it has 6 O at 2.18 to 2.22 Å, where Zn had 6 O at 2.06 to 2.10 Å. At a charge of +1, with one unpaired electron and 96% of the atoms' spin on one Ce, it has 6 O at 2.25 Å, where Zn had 6 O at 2.06 to 2.10 Å.", "With self-interaction taken out, the study in r²SCAN traps an electron 1.96 eV from the conduction-band bottom, at a charge of +1. Methods can differ by half an eV or more on such a carrier, even on one structure.", "HSE06 often makes so wide a gap too narrow, by a few tenths of an eV or, in the widest, by over 2 eV, so levels may lie further from one edge or both than is given, and one just inside the true gap may be missed.", "The remaining notes are on the crystal's structure and ground state.", "The crystal lies 57 meV per atom above another structure of this formula, one from the Materials Project in space group Fd-3m."]}, "run_times": {"this_property": ["Our DFT code, r²SCAN single point (14 atoms, 4×4×4 k-mesh): 8 s on 4 vCPUs (AMD EPYC).", "Our DFT code, HSE06 single point (14 atoms, 4×4×4 k-mesh): 16 s on 16 vCPUs (AMD EPYC).", "Our DFT code, r²SCAN single point with band energies (14 atoms, 5×5×5 k-mesh, bands at 4 k-points): 12 s on 4 vCPUs (AMD EPYC).", "Our DFT code, r²SCAN DFPT Γ-point phonons, permittivity and Born charges with their ground state (14 atoms, 5×5×5 k-mesh, further k-points of its own for the field's response): 43 s on 16 vCPUs (AMD EPYC).", "pydefect, finite-size charge corrections, 17 runs: 2 to 3 s each on 4 vCPUs, summing to 44 s.", "Its runs, timed or not, include those on the perfect crystal, and the semilocal search for the defect's structures."]}}